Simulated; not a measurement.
{"formula": "SrZrGe2O7", "space_group": "C2", "property": "surface energy and band edges", "of": {"face": "(1 3 0)", "terminations": ["half a plane of O, with O at 0.20 Å and O at 0.29 Å beneath it as cut", "half a plane of O, with O at 0.67 Å and O at 0.77 Å beneath it as cut"]}, "method": {"name": "r²SCAN on a slab", "program": "dft"}, "notes": ["The cut leaves half of one plane on each side, and a face that ends in a whole plane can have very different values.", "The slab's two sides differ, so its energy and stress are their means, and any pair of numbers is in the order of the terminations.", "The slab is bare and stoichiometric. A learned potential (PET-OMat) chose its cut.", "The remaining notes are on the crystal's structure and ground state.", "The gap in r²SCAN is typically 20 to 30% too narrow, by our tests."], "caution": "Some of these results are doubtful; see the notes after them.", "structure": {"cell": {"a": 7.211, "b": 8.888, "c": 4.859, "beta": 100.09}, "sites": [["Sr", "2a", 0, 0, 0], ["Zr", "2a", 0, 0.5952, 0], ["Ge", "4c", 0.2166, 0.2725, 0.4275], ["O", "2b", 0, 0.1961, 0.5], ["O", "4c", 0.1225, 0.7788, 0.2642], ["O", "4c", 0.1776, 0.4395, 0.2353], ["O", "4c", 0.2182, 0.6301, 0.7848]], "relaxed_in": "r²SCAN", "starting_structure": "a calculated one from the Open Quantum Materials Database", "slab": {"atoms": 132, "thickness_A": 16.4, "surface_cell": {"a": 9.72, "b": 11.69, "gamma": 80.7}}}, "values": {"mean_surface_energy_J_per_m2": null, "ionisation_energy_eV": null, "electron_affinity_eV": null}, "ground_state": {"method": "r²SCAN", "program": "dft", "energy_above_hull_meV_per_atom": 12, "magnetic_order": "none"}, "notes_on_the_results": {"notes": ["As cut, the slab has an electric field inside, from a polar cut or from charge that passes between its sides, and it wasn't relaxed. Another termination of this face needn't have one. Such a field tilts a slab's levels, and makes its energy depend on its thickness. So its figures are unreliable, and none is given as a value.", "The cut breaks 6.2 Sr–O (2.41 to 2.99 Å), 4.5 Ge–O (1.73 to 1.75 Å) and 4.5 Zr–O (2.09 to 2.17 Å) bonds per nm², for the two new faces together."], "on_the_method": {"known_error": "None applies, since it gives no value."}}, "run_times": {"this_property": ["The learned potential PET-OMat, first guess at the structure, which DFT may not use (11 atoms): 17 s on 4 vCPUs (AMD EPYC).", "The learned potential PET-OMat, screening and relaxations of candidate slabs, 5 runs (at most 128 atoms): from 2.4 min (1 face) to 11 min (12 faces) on 16 vCPUs (AMD EPYC), summing to 23 min.", "r²SCAN single point, 27 runs: from 13 s (22 atoms, 54 k-points) to 12 min (132 atoms, 30 k-points, cell with vacuum) on 16 vCPUs, summing to 40 min.", "r²SCAN single point, 10 runs: from 12 s (11 atoms, 90 k-points) to 71 s (44 atoms, 10 k-points, cell with vacuum) on 4 vCPUs, summing to 4.8 min.", "r²SCAN relaxation in a fixed cell, 2 runs (cell with vacuum): 2.2 min (33 atoms, 9 k-points, 6 steps) and 2.9 min (44 atoms, 8 k-points, 8 steps) on 4 vCPUs (Intel Xeon Platinum 8488C).", "r²SCAN relaxation in a fixed cell, 7 runs (cell with vacuum): from 16 s (33 atoms, 8 k-points, 7 steps) to 65 s (66 atoms, 8 k-points, 9 steps) on 16 vCPUs (AMD EPYC), summing to 4.8 min.", "r²SCAN single point with band energies, 4 runs (cell with vacuum): from 59 s (55 atoms, 15 k-points, bands at 22 k-points) to 84 s (55 atoms, 20 k-points, bands at 29 k-points) on 16 vCPUs (AMD EPYC), summing to 4.9 min.", "r²SCAN single point with band energies, 2 runs (11 atoms, bands at 1 k-point): 8 s (36 k-points) and 10 s (54 k-points) on 4 vCPUs (AMD EPYC).", "HSE06 single point with band energies (11 atoms, 36 k-points, bands at 1 k-point): 14 s on 16 vCPUs (AMD EPYC).", "HSE06 single point, 4 runs (cell with vacuum): from 47 s (33 atoms, 6 k-points) to 78 s (44 atoms, 6 k-points) on 16 vCPUs (AMD EPYC), summing to 4.0 min.", "Together these used 21 vCPU-hours.", "These runs were for 8 cuts of its faces together."]}}